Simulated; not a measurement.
{"fragment": "Ru(cyclo[CCHCHCHCHCH])(chd)", "formula": "RuC12H13", "covered_by": "C6H6*, 2 in the cell, or 1.3 a nm²", "abbreviations": {"chd": "1,3-cyclohexadiene, C6H8", "C6H6": "benzene, C6H6"}, "face": "Ru(0001)", "about": "Part of a network of reactions for the thermal atomic layer deposition of Ru on itself. The slab was cut from the crystal at rev-vdW-DF2's lattice (a = 2.711, c = 4.276 Å), and is 6.4 Å thick, with its lowest 50% of atoms held. In rev-vdW-DF2's tests of this slab with Cl, CO and an adatom, a finer k-mesh than the energies' moved an energy of adsorption by up to 0.01 eV (0.5%), a wider cell (where the site was the same) by 0.01 eV (0.6%), and more held layers by 0.07 eV (3.3%), where the percentages are of those energies' mean size.", "method": "Plane-wave PAW DFT in our DFT code. rev-vdW-DF2 made the structures and vibrations, from starts that learned potentials proposed, and r²SCAN+rVV10, optB88-vdW and RPBE are single points on those structures. optB88-vdW is close kin to rev-vdW-DF2, so their agreement shows little. RPBE has no dispersion, so it binds large fragments too weakly, to the slab and to each other. A star marks what is adsorbed. Energies are electronic, with no zero-point energy unless they say so. PET-MAD ran with D3 dispersion. The slab is Ru100, with its lowest 50 atoms held, in a cell of 1.59 nm² by 25 Å, with a dipole correction. Its k-mesh is 2×2 shifted for structures and 3×3 shifted for energies, which are extrapolated from a Gaussian smearing of 0.2 eV. Each energy had a search for lower electronic states. rev-vdW-DF2's also tested for a magnet, and the other methods have spin only where it found one. In a bond or a structure the slab's atoms are marked (s) and the layer's (l), and z is from the slab's highest atom under the layer alone. Atoms count as bonded within 1.22 times the sum of their covalent radii plus 0.1 Å, and hollows of different stacking aren't told apart. Wavenumbers are with the slab held still, so by the reduced mass the stretch of a bond to one of its atoms is too low, by up to about half where that atom is much the lighter. The layer is held still too, so the stretch of a heavy atom's bond to one of its light atoms can be several times too low. The layer's copies are spectators, and whatever the equation names is added to them. Every structure has that same count, which stay whole on the slab but are arranged anew, and its energy is taken against the layer alone, as its own search arranged it, which needn't be the lowest way. What is added can squeeze the spectators into the rest of a small cell, which can cost more than on a wide face at this coverage. Only a metal atom that is added, bare or in a complex, may bond to spectators, and not if one of its ligands is their like. Any other bond to one counts as another species, and so as another step. Whether such a layer would form, or last at a process's temperature, isn't tested here.", "the_layer_alone_in_rev-vdW-DF2": {"copies_by_their_bonds": {"C to 1 Ru (×4)": 1, "C to 1 Ru (×6)": 1}}, "known_errors": ["Against 9 binding energies of H, O and small molecules on Ru, Rh and Ir, derived from measurements, the mean absolute error was 0.33 eV (29% of the mean size) in rev-vdW-DF2, 0.49 (43%) in r²SCAN+rVV10, 0.33 (29%) in optB88-vdW and 0.29 (25%) in RPBE. In rev-vdW-DF2, all of them were too strong. RPBE's error is mostly that of NH₃ and two alkanes, which it binds too weakly or not at all. In rev-vdW-DF2, 7 differences between them of over 0.2 eV (0.61 on average) were 25% off, and 100% had the right sign. So rev-vdW-DF2 missed our pass mark (0.2 eV and 25%, with differences under 50% off and 85% right in sign). Trends between faces are barely tested. No measured case had a halogen, a precursor or a large ligand, or was on Mo or a compound.", "In all 26 whole reactions that were checked against tabulated enthalpies (of metal halides, carbonyls and RuO₄), all four methods put the way from the gaseous precursor to the film too far uphill, by a mean 1.6 to 1.9 eV a molecule (47% to 57% of the mean size). Their spread doesn't show this error, and how it's shared among the steps is unknown.", "That check is of clean faces. Among spectators only two values were checked, water's binding among O on Ru and CO's barrier to burning among O on Rh (with 0.44 of a layer, against the measured 0.5), and the mean absolute error was 0.18 eV (20% of the mean size) in rev-vdW-DF2, 0.33 (37%) in r²SCAN+rVV10, 0.18 (21%) in optB88-vdW and 0.27 (30%) in RPBE. These are too few for a pass.", "A lower arrangement may exist. A fragment that is no step's reactant has seldom had such a start.", "Of 161 random states and tops on covered faces, a search twice as long from another seed found one lower by over 0.1 eV for 29 (18%), by 1.12 eV at most, and only a higher one for 25. It found one for 1 of the 2 that had none.", "In 14 random cases with no spin in the narrower cells, VASP's r²SCAN+rVV10 gave the saddles' heights over their two ends within 0.008 eV of this program's on average (1.0% of their mean size), and 0.04 eV at worst."], "search": "The learned potential PET-MAD relaxed 56 starts, and then 32 changes to the lowest. Some were set aside, as a spectator broke up (4 starts); it broke up (3 starts). Another learned potential relaxed the lowest again. DFT relaxed 4 of the proposed structures.", "reaction": "Ru(solid) + 12 CH4(g) → Ru(cyclo[CCHCHCHCHCH])(chd)* + 17.5 H2(g)", "its_energy_eV": {"covered": {"rev-vdW-DF2": 10.71, "r²SCAN+rVV10": 12.02, "optB88-vdW": 10.77, "RPBE": 15.09, "range": "4.38 eV, 36% of their mean size (1.31 eV without RPBE)", "signs": "agree"}, "clean": {"rev-vdW-DF2": 10.14, "r²SCAN+rVV10": 11.42, "optB88-vdW": 10.21, "RPBE": 14.26}}, "rise_from_the_clean_face_eV": {"rev-vdW-DF2": 0.57, "r²SCAN+rVV10": 0.6, "optB88-vdW": 0.56, "RPBE": 0.84, "range": "0.28 eV, 44% of their mean size (0.04 eV without RPBE)", "signs": "agree"}, "in_rev-vdW-DF2": {"bonded": "Ru to 3 Ru; C to 2 Ru; C to 1 Ru (×5)", "bonded_on_the_clean_face": "Ru to 3 Ru; C to 1 Ru (×6)", "bonds_to_the_slab_Å": {"Ru1–Ru(s)": [2.5, 2.6, 2.93], "C16–Ru(s)": [2.29, 2.51], "C17–Ru(s)": [2.14], "C19–Ru(s)": [2.43], "C21–Ru(s)": [2.22], "C23–Ru(s)": [2.27], "C25–Ru(s)": [2.21]}, "own_bonds_Å": {"Ru1–C2": 2.15, "Ru1–C4": 2.19, "C2–C4": 1.43, "Ru1–C6": 2.29, "C4–C6": 1.42, "C6–C8": 1.51, "C8–C11": 1.54, "Ru1–C14": 2.19, "C2–C14": 1.43, "C11–C14": 1.51, "Ru1–C16": 2.12, "C16–C17": 1.47, "C17–C19": 1.44, "C19–C21": 1.45, "C21–C23": 1.46, "C16–C25": 1.48, "C23–C25": 1.43}, "bader_charge_e": -0.59, "bader_charges_e": {"Ru1": 0.41, "C2": -0.11, "C4": -0.1, "C6": -0.12, "C8": 0.06, "C11": 0.06, "C14": -0.1, "C16": -0.26, "C17": -0.12, "C19": -0.11, "C21": -0.11, "C23": -0.11, "C25": -0.11}, "work_function_eV": {"the_layer_alone": 4.13, "with_it": 3.76}, "wavenumbers_cm-1": "23 70 72 83 100 102 121 155 190 231 255 261 302 310 372 377 413 462 492 510 537 555 569 592 624 728 757 763 771 785 806 831 835 842 851 878 881 890 929 946 955 961 992 1001 1049 1091 1102 1106 1129 1162 1185 1222 1252 1279 1299 1316 1322 1332 1362 1389 1397 1406 1413 1441 1450 2875 2893 2922 2948 2969 3006 3013 3026 3032 3039 3044 3063 3078", "to_the_nearest_spectators_Å": ["H10–H(l) 2.11", "H20–H(l) 2.18"], "structure_Å": "Ru1 0.00 0.00 2.04; C2 0.82 -0.28 4.00; H3 1.43 -1.16 4.22; C4 1.41 0.91 3.45; H5 2.46 0.94 3.17; C6 0.51 1.95 3.12; H7 0.92 2.78 2.54; C8 -0.72 2.27 3.95; H9 -0.46 3.03 4.71; H10 -1.47 2.73 3.29; C11 -1.30 1.01 4.61; H12 -2.38 0.93 4.40; H13 -1.22 1.08 5.72; C14 -0.60 -0.24 4.13; H15 -1.10 -1.18 4.39; C16 -0.56 -2.03 1.85; C17 0.52 -3.01 2.05; H18 1.50 -2.66 2.39; C19 0.26 -4.42 2.06; H20 1.09 -5.08 2.35; C21 -1.08 -4.97 2.06; H22 -1.24 -5.91 2.59; C23 -2.16 -3.99 2.10; H24 -3.13 -4.33 2.50; C25 -1.91 -2.58 2.03; H26 -2.69 -1.90 2.38; Ru(s) 1.84 -0.89 -0.05; Ru(s) 0.43 1.46 -0.07; Ru(s) -0.89 -0.91 -0.11; Ru(s) 0.48 -3.27 -0.07; Ru(s) -0.92 -5.59 -0.06; Ru(s) -2.33 -3.26 -0.04; H(l) -0.78 4.47 2.31; H(l) 0.59 -7.19 2.54"}, "doubts": ["Some of these results are doubtful; see the notes after them."], "notes_on_the_results": {"doubts": ["Ru(cyclo[CCHCHCHCHCH])(chd)* has a ring that lies on the surface, and holds its Ru by only one carbon, so it's well on the way to splitting.", "Ru(cyclo[CCHCHCHCHCH])(chd)* on the clean face has a ring that lies on the slab, and holds its Ru by only one carbon, so it's well on the way to splitting."]}, "run_times": ["a search for a fragment's layers with the learned potential PET-MAD (160 atoms): 1,648 s on 16 vCPUs (AMD EPYC).", "anneals by molecular dynamics, and relaxations with a learned potential, and not DFT (124 atoms): 143 s on one shared H100.", "relaxations with a learned potential, and not DFT, 2 runs (124 to 150 atoms): 1 to 3 s each on one shared H100.", "rev-vdW-DF2 relaxation of a slab in our DFT code, 8 runs (124 to 150 atoms): 351 to 1,236 s each on 16 vCPUs (AMD EPYC, Intel Xeon).", "rev-vdW-DF2 single point on a slab in our DFT code, with a search for lower electronic states, 4 runs (124 to 150 atoms): 80 to 1,197 s each on 16 vCPUs (AMD EPYC, Intel Xeon).", "a search for a fragment's poses with the learned potential PET-MAD (126 atoms): 1,746 s on 16 vCPUs (AMD EPYC).", "a search for a fragment's poses among spectators with the learned potential PET-MAD (150 atoms): 886 s on 16 vCPUs (Intel Xeon).", "r²SCAN+rVV10 single point on a slab in our DFT code, with a search for lower electronic states, 2 runs (124 to 150 atoms): 500 to 780 s each on 16 vCPUs (AMD EPYC, Intel Xeon).", "optB88-vdW single point on a slab in our DFT code, with a search for lower electronic states, 2 runs (124 to 150 atoms): 124 to 380 s each on 16 vCPUs (AMD EPYC, Intel Xeon).", "RPBE single point on a slab in our DFT code, with a search for lower electronic states, 2 runs (124 to 150 atoms): 77 to 138 s each on 16 vCPUs (AMD EPYC).", "rev-vdW-DF2 force constants of an adsorbate by finite differences in our DFT code, 5 runs (150 atoms): 1,362 to 3,968 s each on 16 vCPUs (AMD EPYC, Intel Xeon)."]}